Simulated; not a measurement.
{"formula": "Zr6Sn2P", "space_group": "P-62m", "property": "Mössbauer parameters", "of": {"nucleus": "119Sn"}, "method": {"name": "r²SCAN", "program": "dft", "known_error": "In our tests its isomer shifts missed 27 measured ones by 0.12 mm/s on average, and its splittings were typically a quarter off, and too large for tin(II)."}, "notes": ["The parameters are for atoms at rest. Velocities are for the γ ray of 23.87 keV. The splitting has the sign of eQVzz, for the excited level's tabulated quadrupole moment Q of −132 mb (Stone, IAEA, INDC(NDS)-0833, 2021).", "The isomer shift is against CaSnO₃ or SnO₂, from the density at the nucleus by a straight line that is fitted to the measured shifts of 27 sites. How well it ranks similar crystals hasn't been tested.", "Spin–orbit coupling is left out, which can move the gradients at and beside Sn. In our tests it moved some heavy elements' by next to nothing, and Bi's in Bi₂Se₃ by over half."], "values": {"sites": {"Sn": {"isomer_shift_mm_per_s": 1.69, "quadrupole_splitting_mm_per_s": -0.8, "Vzz_1e21_V_per_m2": 9.64, "asymmetry": 0, "Vzz_axis": "along c"}}}, "structure": {"cell": {"a": 7.609, "c": 3.853}, "sites": [["Zr", "3f", 0.2419, 0, 0], ["Zr", "3g", 0.6111, 0, 0.5], ["Sn", "2c", "1/3", "2/3", 0], ["P", "1b", 0, 0, 0.5]], "relaxed_in": "r²SCAN", "starting_structure": "a guess, made by putting other elements into another crystal's structure, and relaxing or resizing it with learned potentials"}, "ground_state": {"method": "r²SCAN", "program": "dft", "energy_above_hull_meV_per_atom": 0, "magnetic_order": "none"}, "notes_on_the_results": {"notes": ["By Löwdin's projections, Sn's valence shell holds 1.33 s and 3.21 p electrons, of which the p orbital along the axis of Vzz holds 1.00 electrons, and the two across it 1.11 each on average. These counts move charge from anions to cations, so they compare only between sites with like neighbours, and to about 0.03 electron. In our tests an imbalance of under 0.2 electron followed the gradient poorly. In a few test crystals an s electron was worth about +3.6 mm/s of shift, and a p electron −0.4."]}, "run_times": {"this_property": ["r²SCAN single point with electric field gradients (9 atoms, 2,541 k-points): 23 s on 16 vCPUs (AMD EPYC).", "r²SCAN single point with electric field gradients (9 atoms, 1,377 k-points): 36 s on 4 vCPUs (AMD EPYC).", "r²SCAN single point (9 atoms, 637 k-points): 27 s on 4 vCPUs (AMD EPYC).", "Together these used 10 vCPU-minutes."]}}